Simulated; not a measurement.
{"formula": "ZrTiO4", "space_group": "P2/c", "property": "point defect", "of": {"defect": "Zr vacancy"}, "method": {"name": "r²SCAN supercell at one k-point, searched from several starting structures in PBEsol, corrected for its size, and set against HSE06's band edges", "program": "VASP 6.6.1, with our DFT code for the band edges and the permittivity, and pydefect 0.10.1 for the correction"}, "notes": ["Charges from +4 to −4 were calculated, in a supercell of 96 atoms whose images lie 10.4 Å apart. There, at one mean-value k-point, away from Γ, VASP relaxed 83 defect structures with PBEsol, and then, with r²SCAN, the best at each charge that the defect held. A relaxation stops, often at its first step in the second functional, once it is predicted to gain under 4 meV more in the first or 8 meV in the second, and that gain is counted. One that runs out of steps may have up to 50 meV left. The size correction (after Kumagai and Oba) uses a static permittivity of 20 to 43 by axis.", "At a charge of −2 or above, the vacancy's holes can bond the anions around it in many ways. So further starting structures brought those anions together, or moved one towards the empty site. The most promising new structures, if any, were also relaxed in r²SCAN, and count where it finds them clearly lower. A still lower one isn't ruled out.", "The remaining notes are on the crystal's structure and ground state.", "In a wide-gap oxide of Ti, V, Nb, Ta, Mo or W, the gap in r²SCAN is typically 0 to 15% below the measured edge of absorption, by our tests."], "caution": "Some of these results are doubtful; see the notes after them.", "values": {"host_band_gap_eV": 4.74, "stable_charges": null, "transition_levels": [{"charges": "+4/+3", "above_valence_band_eV": 0.87, "below_conduction_band_eV": 3.87}, {"charges": "+3/0", "above_valence_band_eV": 1.0, "below_conduction_band_eV": 3.74}, {"charges": "0/-1", "above_valence_band_eV": 1.49, "below_conduction_band_eV": 3.26}, {"charges": "-1/-2", "above_valence_band_eV": null, "below_conduction_band_eV": null}, {"charges": "-2/-4", "above_valence_band_eV": null, "below_conduction_band_eV": null}], "formation_energy_with_fermi_level_at_valence_band_top_eV": {"+4": 2.98, "+3": 3.85, "+2": 4.93, "+1": 5.91, "0": 6.86, "-1": 8.35, "-2": null, "-3": 11.89, "-4": 13.25}, "formation_energy_with_fermi_level_in_mid_gap_eV": 3.76, "growth_for_these_energies": {"favours_the_defect": "most", "chemical_potentials_from_elements_at_0_K_eV": {"Zr": -9.03}, "in_equilibrium_with": ["O₂ gas at 1000 K and 1 bar", "solid ZrO₂ from the Materials Project"]}, "opposite_growth": {"chemical_potentials_from_elements_at_0_K_eV": {"Zr": -3.22}, "in_equilibrium_with": ["solid TiO₂ from the Materials Project", "solid ZrO₂ from the Materials Project", "solid Ti₅O₉"], "adds_to_formation_energy_eV": 5.8}, "unpaired_electrons": {"+4": 0, "+3": 1, "0": 2, "-1": 1, "-2": 0, "-4": 0}}, "structure": {"cell": {"a": 4.901, "b": 5.186, "c": 5.047, "beta": 97.34}, "sites": [["Zr", "2e", 0, 0.237, 0.25], ["Ti", "2f", 0.5, 0.6948, 0.25], ["O", "4g", 0.239, 0.0776, 0.5915], ["O", "4g", 0.2558, 0.4355, 0.9941]], "relaxed_in": "r²SCAN", "starting_structure": "a calculated one from the Alexandria database"}, "ground_state": {"method": "r²SCAN", "program": "our DFT code", "energy_above_hull_meV_per_atom": 5, "magnetic_order": "none"}, "notes_on_the_results": {"notes": ["Aligned by the mean electrostatic potential, HSE06's valence-band top lies 0.70 eV below r²SCAN's, and its conduction-band bottom 0.58 eV above r²SCAN's, whose gap is 3.46 eV with the supercell's settings. Unless it is said below, a deep level stays put while those edges move, so its depth changes by that edge's shift.", "The level (+3/0) takes more than one electron at once, but there the charge +2 lies 0.08 eV higher and +1 lies 0.05 eV higher, so near that a negative U isn't shown.", "At a charge of −4, its 8 nearest O (at first 2.12 to 2.36 Å away) move about 0.2 Å outwards. At a charge of −1, with one unpaired electron and 85% of the atoms' spin on two O, one O atom nearby moves 1.3 Å, and then has 1 O at 1.34 Å. At a charge of 0, with two unpaired electrons and 85% of the atoms' spin on two O, one O atom nearby moves 1.0 Å towards the site, and then has 1 O at 1.23 Å, while one other O atom moves 0.7 Å towards the site. At a charge of +3, with one unpaired electron and 71% of the atoms' spin on two O, one O atom nearby moves 2.8 Å, into the empty site, and then has 2 O at 1.39 to 1.47 Å, and 5 atoms have between them formed 3 O–O bonds of 1.39 to 1.47 Å. At a charge of +4, one O atom nearby moves 2.7 Å, into the empty site, and then has 2 O at 1.37 to 1.43 Å, and 5 atoms have between them formed 3 O–O bonds of 1.32 to 1.43 Å.", "At a charge of +2 it or the atoms near it can rearrange, but the best such structure that was found misses being stable by 0.08 eV where it comes nearest: one O atom nearby moves 1.3 Å towards the site, and then has 1 O at 1.37 Å, while one other O atom moves 1.3 Å towards the site, and 4 atoms have between them formed 2 O–O bonds of 1.37 Å.", "These energies put the crystal 5 meV per atom above its competing phases of other formulas, which is within the functional's error, so it is taken as level with them, which narrows the chemical potentials' range or fixes them.", "The following capture's numbers are only for information, and aren't settled, since the energy of one of its two charges isn't. At a charge of −1 the defect can capture an electron from the conduction-band bottom, which frees 2.98 eV. The atoms then move, by 2.7 amu^½ Å in mass-weighted distance, and give 1.44 eV to phonons, so the emission peaks at 1.54 eV. Of that relaxation, 0.32 eV is the correction for the cell's size, mostly for the ions' polarisation beyond it. The motion and its forces are only those within the cell. By the forces that set off that motion, the phonons' mean energy is 71 meV, and so the Huang–Rhys factor is 20. That makes the band 0.76 eV wide at half its height in the cold, and 0.80 eV at 300 K. The two states' parabolas cross 0.41 eV up, which is the classical barrier to capture without light. Any error in HSE06's gap passes into these energies. This capture is at the level (−1/−2), 1.76 eV above the valence-band top and 2.98 eV below the conduction-band bottom. That isn't among the levels above, since the state at a charge of −2 misses being stable by 0.13 eV where it comes nearest. In that state, one O atom nearby moves 1.0 Å, and then has 1 O at 1.46 Å.", "Where this defect's charge is +4, +3, +2 or +1, an atom has left its site, or a carrier lies some way off, so the defect has no clear centre. The size correction's point charge is then put at whichever of several places, among the defect's parts, makes the correction largest. One point charge describes so extended a defect only roughly, so those energies and their levels are less sure.", "The closed shell at a charge of −2 came out unstable beside a stable open one, from whose structure it wasn't started. So a lower form or spin of it may have been missed, and its energy and levels aren't settled. With the Fermi level at the valence-band top, Ti on Zr's site and a distant vacancy of Ti together cost 2.9 eV less, so there this vacancy may turn into such a pair.", "These numbers aren't settled, and are only for information. The charges that came out stable are +4, +3, 0, −1 and −4. With the Fermi level at the valence-band top, the formation energy came out at 10.11 eV at a charge of −2. Counted from the valence-band top, the runs put the level (−1/−4) at 1.64 eV.", "O₂ is taken as no richer than at 1000 K and 1 bar, and all else is at 0 K. With the Fermi level less than 1.43 eV below the conduction-band bottom its energy is below zero, so it would form until it had pushed the Fermi level back.", "The size correction reaches 2.3 eV, so the energy at a charge of −3 and −4 is less sure. Each charge's spin was chosen at a k-point that splits degenerate levels, and in PBEsol unless another came close there, so a higher one may be the true one. Only the nearest neighbours are listed, so longer bonds may be left out. In such a compound of Ti, HSE06's gap may be too wide as well as too narrow, and the levels' depths err with it. The edges' error also passes into the formation energies of charged states, and of those with a shallow or localised carrier."], "on_the_method": {"known_error": "This sort of defect wasn't checked systematically, but donors' levels deeper than 0.1 eV were 0.4 eV from measured ones on average, and anion vacancies' 0.6 eV; formation energies were 0.5 eV off for Schottky and Frenkel pairs, nearly all in halides, and a like calculation of neutral oxygen vacancies was 0.8 eV off."}}, "run_times": {"this_property": ["Our DFT code, r²SCAN single point (12 atoms, 90 k-points): 8 s on 4 vCPUs (AMD EPYC).", "Our DFT code, HSE06 single point with band energies (12 atoms, 40 k-points, bands at 6 k-points): 50 s on 16 vCPUs (AMD EPYC).", "Our DFT code, r²SCAN single point with band energies (12 atoms, 160 k-points, bands at 4 k-points): 12 s on 4 vCPUs (AMD EPYC).", "Our DFT code, r²SCAN DFPT Γ-point phonons, permittivity and Born charges with their ground state (12 atoms, 90 k-points, further k-points of its own for the field's response): 20 s on 16 vCPUs (AMD EPYC).", "pydefect, finite-size charge corrections, 86 runs: 1 to 4 s each on 4 vCPUs, summing to 3.8 min.", "Its runs, timed or not, include those on the perfect crystal, and any on an element, but not those behind its hull of competing phases."]}}